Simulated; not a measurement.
{"formula": "AuGa", "space_group": "Pnma", "property": "relaxed structure and formation energy", "method": {"name": "r²SCAN", "program": "our DFT code", "known_error": "On alloys and other crystals with few anions or none in our tests, it missed measured formation enthalpies by 0.05 eV per atom and volumes by 1.5% on average. Its competing phases and elements may have used any of our builds. Put on one zero, their energies agreed within 0.13 meV per atom in nine of ten, but about one magnetic run in fifty ended in another state."}, "notes": ["A learned potential took the relaxation's first steps, and DFT finished it. No distortion of lower symmetry was looked for, except any that an order of spins or orbitals brings, so the crystal may be unstable against one.", "The values with spin–orbit coupling rest on a further run, with no atom moved. All the others leave it out. In our tests on six compounds, our DFT code and VASP differed by 0.01 eV per atom on average in the coupling's effect on the formation energy.", "The hull is built from a list of measured and predicted phases of these elements, in the same method. Most of those were relaxed by a learned potential and then loosely by DFT, which in a few left the potential's cell as it was.", "In our tests the cohesive energies of 22 transition metals missed by 0.4 eV per atom on average, and a compound carries its elements' errors in proportion.", "The states at the Fermi level are averaged over about 0.1 eV.", "The formation energy is relative to fcc Au and α-Ga."], "structure": {"cell": {"a": 6.117, "b": 3.658, "c": 6.344}, "sites": [["Au", "4c", 0.0047, 0.25, 0.1883], ["Ga", "4c", 0.1789, 0.25, 0.5761]], "relaxed_in": "r²SCAN", "before_relaxation": {"source": "a guess, made by putting other elements into another crystal's structure, and relaxing or resizing it with learned potentials", "space_group": "P2_1/m", "cell": {"a": 6.138, "b": 3.672, "c": 6.314, "beta": 90.52}, "sites": [["Au", "2e", 0.0034, 0.25, 0.312], ["Au", "2e", 0.5062, 0.25, 0.1886], ["Ga", "2e", 0.1788, 0.25, 0.9238], ["Ga", "2e", 0.6797, 0.25, 0.5794]]}}, "values": {"formation_energy_eV_per_atom": -0.22, "energy_above_hull_meV_per_atom": 0, "cohesive_energy_eV_per_atom": 3.35, "band_gap_eV": 0.0, "states_at_fermi_level_per_eV_per_atom": 0.24, "unenhanced_sommerfeld_coefficient_mJ_per_K2_per_mol_of_atoms": 0.57, "density_g_per_cm3": 12.48, "volume_Å3_per_atom": 17.75, "magnetic_order": "none", "formation_energy_with_spin_orbit_eV_per_atom": -0.237, "band_gap_with_spin_orbit_eV": 0.0, "states_at_fermi_level_with_spin_orbit_per_eV_per_atom": 0.24, "dimensions_of_bonding": 3, "is_polar": false, "nearest_neighbours_Å": {"Au–Ga": 2.61}, "neighbours": {"Au": "6 Ga at 2.61 to 2.76 Å and 2 Au at 3.01 Å", "Ga": "6 Au at 2.61 to 2.76 Å and 2 Ga at 3.01 Å"}, "lowest_mixture_of_other_formulas": [{"formula": "Au3Ga2", "space_group": "Pnma", "share_of_atoms": 0.625, "formation_energy_eV_per_atom": -0.187, "structure_is_from": "Alexandria"}, {"formula": "AuGa2", "space_group": "Fm-3m", "share_of_atoms": 0.375, "formation_energy_eV_per_atom": -0.225, "structure_is_from": "the Materials Project"}], "energy_above_that_mixture_meV_per_atom": -19}, "measured": ["Measured at an unlisted temperature: a = 6.267 Å, b = 3.421 Å and c = 6.397 Å (Wyckoff, Crystal Structures, volume 1, 1963; COD 9008926). The relaxed volume is 3.5% larger. In the measured cell, the relaxed fractional coordinates put every atom within 0.14 Å of its measured place.", "The measured melting point is 735 K (quoted by Jendrzejczyk-Handzlik, Journal of Phase Equilibria and Diffusion, 2017).", "The measured superconducting critical temperature is 1.2 K (quoted by Khan and Raub, Gold Bulletin, 1975).", "Measured: volume 17.14 Å³/atom (diffraction)."], "notes_on_the_results": {"notes": ["The crystal's relaxation began in space group P2_1/m with 8 atoms in the primitive cell, and ended within 0.03 Å of the higher symmetry of space group Pnma.", "No other structure of this formula was found to lie lower.", "The relaxed crystal is itself among the listed phases, one from the Materials Project, and the Materials Project or the COD lists a sample in its space group.", "No lower state came from starting with parallel spins."]}, "run_times": {"relaxation_and_ground_state": ["The learned potential PET-MAD, first guess at the structure, which DFT may not use (8 atoms): 11 s on 4 vCPUs (AMD EPYC).", "Our DFT code, r²SCAN single point, 5 runs (8 atoms): from 7 s (224 k-points, light settings) to 21 s (600 k-points) on 4 vCPUs (AMD EPYC), summing to 68 s.", "Our DFT code, r²SCAN relaxation, 2 runs (8 atoms): 12 s (600 k-points, 5 steps) and 14 s (240 k-points, 7 steps) on 16 vCPUs (AMD EPYC).", "Our DFT code, r²SCAN single point with band energies (8 atoms, 320 k-points, bands at 280 k-points): 9 s on 16 vCPUs (AMD EPYC).", "Our DFT code, r²SCAN single point with density of states (8 atoms, 128 k-points, 1,024-point k-mesh for the density of states): 15 s on 4 vCPUs (AMD EPYC).", "Our DFT code, r²SCAN+SOC single point with density of states (8 atoms, 128 k-points, 1,024-point k-mesh for the density of states): 25 s on 16 vCPUs (AMD EPYC).", "Together these used 22 vCPU-minutes."]}}